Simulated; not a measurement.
{"series": "A free film of a compound in the phase polar orthorhombic (Pca2₁) with (110) faces, 8 layers of cations thick, at its crystal's own lattice, with 1 × (O replaced by 2 Cl) on each face of the cell", "what_changes": "the compound", "about": "These values are gathered from the members' own records, and the series may have further members that aren't given here. A pair of members is compared in the methods that have both. The methods disagree on it if two put it in opposite orders, each by more than any stated margin, and it's otherwise too close to tell if one is within that margin. Signs are counted likewise. A percentage is null where the mean size is within the margin. Agreement between methods doesn't show that they're right.", "quantities": [{"quantity": "the mean surface energy of its two faces, against free HCl and H2O at 0 K, in J/m²", "methods_and_checks": ["Single points, in VASP unless another code is named, on r²SCAN+rVV10 structures that the learned potential PET-MAD searched, at 0 K with static nuclei. One-shot HSE06 is HSE06's energy and levels on r²SCAN+rVV10's orbitals, without self-consistency. It hasn't been checked against measurements. A search with twice the effort, from another seed, found a lower form, by over 0.02 J/m², in 3 of 34 films with an ending or moved ions that keep their phase. The largest gain was 0.09 J/m², or 8% of their mean surface energy. The records give the forms so found, but a film with no such start may have missed as much."], "members": [{"member": "HfO2", "r²SCAN+rVV10": 0.823, "r²SCAN": 0.663, "PBEsol": 0.601, "LDA": 0.704, "one-shot HSE06": 0.542}, {"member": "ZrO2", "r²SCAN+rVV10": 0.673, "r²SCAN": 0.527, "PBEsol": 0.488, "LDA": 0.593, "one-shot HSE06": 0.435}, {"member": "Hf0.5Zr0.5O2", "r²SCAN+rVV10": 0.737, "r²SCAN": 0.583, "PBEsol": 0.539, "LDA": 0.644, "one-shot HSE06": 0.477}], "agreement": {"margin": 0.02, "all methods": {"on_each_member's_sign": {"agree": 3, "disagree": 0}, "on_each_pair's_order": {"agree": 3, "disagree": 0}}, "r²SCAN against r²SCAN+rVV10": {"on_each_member's_sign": {"agree": 3, "disagree": 0}, "on_each_pair's_order": {"agree": 3, "disagree": 0}, "mean_difference": -0.153, "mean_absolute_difference_as_percent_of_the_mean_size": 20.6, "mean_absolute_difference_in_changes_between_members_as_percent_of_their_mean_size": 9.3}, "PBEsol against r²SCAN+rVV10": {"on_each_member's_sign": {"agree": 3, "disagree": 0}, "on_each_pair's_order": {"agree": 3, "disagree": 0}, "mean_difference": -0.202, "mean_absolute_difference_as_percent_of_the_mean_size": 27.1, "mean_absolute_difference_in_changes_between_members_as_percent_of_their_mean_size": 24.7}, "LDA against r²SCAN+rVV10": {"on_each_member's_sign": {"agree": 3, "disagree": 0}, "on_each_pair's_order": {"agree": 3, "disagree": 0}, "mean_difference": -0.0973, "mean_absolute_difference_as_percent_of_the_mean_size": 13.1, "mean_absolute_difference_in_changes_between_members_as_percent_of_their_mean_size": 26.0}, "one-shot HSE06 against r²SCAN+rVV10": {"on_each_member's_sign": {"agree": 3, "disagree": 0}, "on_each_pair's_order": {"agree": 3, "disagree": 0}, "mean_difference": -0.26, "mean_absolute_difference_as_percent_of_the_mean_size": 34.9, "mean_absolute_difference_in_changes_between_members_as_percent_of_their_mean_size": 28.7}}}, {"quantity": "the film's energy over the compound's usual crystal, against free HCl and H2O at 0 K, in meV per cation", "methods_and_checks": ["Single points, in VASP unless another code is named, on r²SCAN+rVV10 structures that the learned potential PET-MAD searched, at 0 K with static nuclei. One-shot HSE06 is HSE06's energy and levels on r²SCAN+rVV10's orbitals, without self-consistency. It hasn't been checked against measurements. A search with twice the effort, from another seed, found a lower form, by over 0.02 J/m², in 3 of 34 films with an ending or moved ions that keep their phase. The largest gain was 0.09 J/m², or 8% of their mean surface energy. The records give the forms so found, but a film with no such start may have missed as much."], "members": [{"member": "HfO2", "r²SCAN+rVV10": 279.2, "r²SCAN": 250.5, "PBEsol": 231.1, "LDA": 248.8, "one-shot HSE06": 226.1}, {"member": "ZrO2", "r²SCAN+rVV10": 229.8, "r²SCAN": 202.9, "PBEsol": 193.8, "LDA": 212.1, "one-shot HSE06": 188.6}, {"member": "Hf0.5Zr0.5O2", "r²SCAN+rVV10": 251.0, "r²SCAN": 222.7, "PBEsol": 210.5, "LDA": 228.7, "one-shot HSE06": 203.8}], "agreement": {"margin": 3.0, "all methods": {"on_each_member's_sign": {"agree": 3, "disagree": 0}, "on_each_pair's_order": {"agree": 3, "disagree": 0}}, "r²SCAN against r²SCAN+rVV10": {"on_each_member's_sign": {"agree": 3, "disagree": 0}, "on_each_pair's_order": {"agree": 3, "disagree": 0}, "mean_difference": -28.0, "mean_absolute_difference_as_percent_of_the_mean_size": 11.0, "mean_absolute_difference_in_changes_between_members_as_percent_of_their_mean_size": 3.6}, "PBEsol against r²SCAN+rVV10": {"on_each_member's_sign": {"agree": 3, "disagree": 0}, "on_each_pair's_order": {"agree": 3, "disagree": 0}, "mean_difference": -41.5, "mean_absolute_difference_as_percent_of_the_mean_size": 16.4, "mean_absolute_difference_in_changes_between_members_as_percent_of_their_mean_size": 24.5}, "LDA against r²SCAN+rVV10": {"on_each_member's_sign": {"agree": 3, "disagree": 0}, "on_each_pair's_order": {"agree": 3, "disagree": 0}, "mean_difference": -23.5, "mean_absolute_difference_as_percent_of_the_mean_size": 9.3, "mean_absolute_difference_in_changes_between_members_as_percent_of_their_mean_size": 25.7}, "one-shot HSE06 against r²SCAN+rVV10": {"on_each_member's_sign": {"agree": 3, "disagree": 0}, "on_each_pair's_order": {"agree": 3, "disagree": 0}, "mean_difference": -47.2, "mean_absolute_difference_as_percent_of_the_mean_size": 18.6, "mean_absolute_difference_in_changes_between_members_as_percent_of_their_mean_size": 24.1}}}, {"quantity": "the film's gap, in eV", "methods_and_checks": ["Single points, in VASP unless another code is named, on r²SCAN+rVV10 structures that the learned potential PET-MAD searched, at 0 K with static nuclei. One-shot HSE06 is HSE06's energy and levels on r²SCAN+rVV10's orbitals, without self-consistency. The crystals' ionisation energies in HSE06, one-shot or self-consistent, against 9 from photoemission on oxides and GaN: 7% off on average (our mark is 10%), and 3 are too large in size; the changes between them are 71% off (mark 50%), and 24 of 27 go the right way. This missed our marks. A search with twice the effort, from another seed, found a lower form, by over 0.02 J/m², in 3 of 34 films with an ending or moved ions that keep their phase. The largest gain was 0.09 J/m², or 8% of their mean surface energy. The records give the forms so found, but a film with no such start may have missed as much. One-shot gaps are wider than self-consistent ones by 10% in TiO2, 32% in CeO2, and within 5% of them in our other compounds that had both."], "members": [{"member": "HfO2", "r²SCAN+rVV10": 4.37, "one-shot HSE06": 5.53}, {"member": "ZrO2", "r²SCAN+rVV10": 3.94, "one-shot HSE06": 5.07}, {"member": "Hf0.5Zr0.5O2", "r²SCAN+rVV10": 4.07, "one-shot HSE06": 5.22}], "agreement": {"margin": 0.05, "one-shot HSE06 against r²SCAN+rVV10": {"on_each_member's_sign": {"agree": 3, "disagree": 0}, "on_each_pair's_order": {"agree": 3, "disagree": 0}, "mean_difference": 1.15, "mean_absolute_difference_as_percent_of_the_mean_size": 27.8, "mean_absolute_difference_in_changes_between_members_as_percent_of_their_mean_size": 7.0}}}, {"quantity": "the crystal's ionisation energy through the film's faces, as their mean, in eV", "methods_and_checks": ["Single points, in VASP unless another code is named, on r²SCAN+rVV10 structures that the learned potential PET-MAD searched, at 0 K with static nuclei. One-shot HSE06 is HSE06's energy and levels on r²SCAN+rVV10's orbitals, without self-consistency. The crystals' ionisation energies in HSE06, one-shot or self-consistent, against 9 from photoemission on oxides and GaN: 7% off on average (our mark is 10%), and 3 are too large in size; the changes between them are 71% off (mark 50%), and 24 of 27 go the right way. This missed our marks. A search with twice the effort, from another seed, found a lower form, by over 0.02 J/m², in 3 of 34 films with an ending or moved ions that keep their phase. The largest gain was 0.09 J/m², or 8% of their mean surface energy. The records give the forms so found, but a film with no such start may have missed as much. One-shot gaps are wider than self-consistent ones by 10% in TiO2, 32% in CeO2, and within 5% of them in our other compounds that had both."], "members": [{"member": "HfO2", "r²SCAN+rVV10": 8.89, "one-shot HSE06": 9.64}, {"member": "ZrO2", "r²SCAN+rVV10": 8.78, "one-shot HSE06": 9.52}, {"member": "Hf0.5Zr0.5O2", "r²SCAN+rVV10": 8.88, "one-shot HSE06": 9.63}], "agreement": {"margin": 0.05, "one-shot HSE06 against r²SCAN+rVV10": {"on_each_member's_sign": {"agree": 3, "disagree": 0}, "on_each_pair's_order": {"agree": 2, "disagree": 0, "too_close_to_tell": 1}, "mean_difference": 0.747, "mean_absolute_difference_as_percent_of_the_mean_size": 8.4, "mean_absolute_difference_in_changes_between_members_as_percent_of_their_mean_size": 9.1}}}, {"quantity": "the energy of the change from the bare film, against free HCl and H2O at 0 K, in eV for each (O replaced by 2 Cl)", "methods_and_checks": ["Single points, in VASP unless another code is named, on r²SCAN+rVV10 structures that the learned potential PET-MAD searched, at 0 K with static nuclei. One-shot HSE06 is HSE06's energy and levels on r²SCAN+rVV10's orbitals, without self-consistency. It hasn't been checked against measurements. A search with twice the effort, from another seed, found a lower form, by over 0.02 J/m², in 3 of 34 films with an ending or moved ions that keep their phase. The largest gain was 0.09 J/m², or 8% of their mean surface energy. The records give the forms so found, but a film with no such start may have missed as much."], "members": [{"member": "HfO2", "r²SCAN+rVV10": -2.847, "r²SCAN": -2.64, "PBEsol": -2.462, "LDA": -2.663, "one-shot HSE06": -2.574}, {"member": "ZrO2", "r²SCAN+rVV10": -2.813, "r²SCAN": -2.613, "PBEsol": -2.409, "LDA": -2.62, "one-shot HSE06": -2.543}, {"member": "Hf0.5Zr0.5O2", "r²SCAN+rVV10": -2.817, "r²SCAN": -2.619, "PBEsol": -2.418, "LDA": -2.62, "one-shot HSE06": -2.562}], "agreement": {"margin": 0.03, "all methods": {"on_each_member's_sign": {"agree": 3, "disagree": 0}, "on_each_pair's_order": {"agree": 0, "disagree": 0, "too_close_to_tell": 3}}, "r²SCAN against r²SCAN+rVV10": {"on_each_member's_sign": {"agree": 3, "disagree": 0}, "on_each_pair's_order": {"agree": 0, "disagree": 0, "too_close_to_tell": 3}, "mean_difference": 0.202, "mean_absolute_difference_as_percent_of_the_mean_size": 7.1, "mean_absolute_difference_in_changes_between_members_as_percent_of_their_mean_size": null}, "PBEsol against r²SCAN+rVV10": {"on_each_member's_sign": {"agree": 3, "disagree": 0}, "on_each_pair's_order": {"agree": 1, "disagree": 0, "too_close_to_tell": 2}, "mean_difference": 0.396, "mean_absolute_difference_as_percent_of_the_mean_size": 14.0, "mean_absolute_difference_in_changes_between_members_as_percent_of_their_mean_size": null}, "LDA against r²SCAN+rVV10": {"on_each_member's_sign": {"agree": 3, "disagree": 0}, "on_each_pair's_order": {"agree": 1, "disagree": 0, "too_close_to_tell": 2}, "mean_difference": 0.191, "mean_absolute_difference_as_percent_of_the_mean_size": 6.8, "mean_absolute_difference_in_changes_between_members_as_percent_of_their_mean_size": null}, "one-shot HSE06 against r²SCAN+rVV10": {"on_each_member's_sign": {"agree": 3, "disagree": 0}, "on_each_pair's_order": {"agree": 1, "disagree": 0, "too_close_to_tell": 2}, "mean_difference": 0.266, "mean_absolute_difference_as_percent_of_the_mean_size": 9.4, "mean_absolute_difference_in_changes_between_members_as_percent_of_their_mean_size": null}}}, {"quantity": "the mean surface stress, in N/m", "methods_and_checks": ["Single points, in VASP unless another code is named, on r²SCAN+rVV10 structures that the learned potential PET-MAD searched, at 0 K with static nuclei. One-shot HSE06 is HSE06's energy and levels on r²SCAN+rVV10's orbitals, without self-consistency. It hasn't been checked against measurements. A search with twice the effort, from another seed, found a lower form, by over 0.02 J/m², in 3 of 34 films with an ending or moved ions that keep their phase. The largest gain was 0.09 J/m², or 8% of their mean surface energy. The records give the forms so found, but a film with no such start may have missed as much."], "members": [{"member": "HfO2", "r²SCAN+rVV10": -0.86}, {"member": "ZrO2", "r²SCAN+rVV10": -0.51}, {"member": "Hf0.5Zr0.5O2", "r²SCAN+rVV10": -0.69}]}, {"quantity": "the polar shift in the film's middle, as a percentage of the crystal's", "methods_and_checks": ["Single points, in VASP unless another code is named, on r²SCAN+rVV10 structures that the learned potential PET-MAD searched, at 0 K with static nuclei. One-shot HSE06 is HSE06's energy and levels on r²SCAN+rVV10's orbitals, without self-consistency. It hasn't been checked against measurements. A search with twice the effort, from another seed, found a lower form, by over 0.02 J/m², in 3 of 34 films with an ending or moved ions that keep their phase. The largest gain was 0.09 J/m², or 8% of their mean surface energy. The records give the forms so found, but a film with no such start may have missed as much."], "members": [{"member": "HfO2", "r²SCAN+rVV10": 93.0}, {"member": "ZrO2", "r²SCAN+rVV10": 90.0}, {"member": "Hf0.5Zr0.5O2", "r²SCAN+rVV10": 91.0}]}]}